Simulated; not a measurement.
{"formula": "Ba8As4Br3Cl", "space_group": "R-3m", "property": "vacancy", "of": {"defect": "As vacancy", "site": ["As", "3a", 0, 0, 0], "charge": 0}, "method": {"name": "r²SCAN+rVV10 supercell, relaxed in a fixed cell", "program": "dft", "known_error": "In 25 pure metals the vacancy's energy was 0.3 eV from the measured one on average and up to 1.1 eV off, and five vacancies other than O's in compounds with a gap were 0.2 to 1.1 eV too low; no alloy or metallic compound was checked, and of magnetic compounds only two oxides, whose O vacancies were 0.3 and 0.9 eV too high."}, "notes": ["It is in a supercell of 64 atoms that repeats every 13.4 Å.", "In the compound the chemical potential of As is at most its element's, and wherever it is lower, the vacancy costs less by as much.", "This functional tends to spread electrons that may really be localised, with a distortion and a deep level, and no starting structure was made to localise a single one.", "Only the neutral defect was calculated, though in a crystal with a gap a charged one may cost less.", "An element's sites are numbered in the order in which the structure lists them.", "The remaining notes are on the crystal's structure and ground state.", "The gap in r²SCAN+rVV10 is typically 20 to 30% too narrow, by our tests."], "caution": "Some of these results are doubtful; see the notes after them.", "structure": {"cell": {"a": 9.505, "c": 23.044}, "sites": [["Ba", "6c", 0, 0, 0.2595], ["Ba", "18h", 0.1655, 0.8345, 0.5922], ["As", "3a", 0, 0, 0], ["As", "9e", 0.5, 0, 0], ["Br", "9d", 0.5, 0, 0.5], ["Cl", "3b", 0, 0, 0.5]], "relaxed_in": "r²SCAN+rVV10", "starting_structure": "a calculated one from the Alexandria database"}, "values": {"formation_energy_with_its_atom_put_in_its_element_eV": 3.65, "the_same_with_no_atom_moved_eV": 3.77, "element_as": "grey As (space group R-3m)", "change_of_net_moment_muB": null}, "ground_state": {"method": "r²SCAN+rVV10", "program": "dft", "energy_above_hull_meV_per_atom": 2, "magnetic_order": "none"}, "notes_on_the_results": {"notes": ["Of the sites that DFT relaxed, the cheapest is As1.", "Relaxing moves the nearest atoms: 6 Ba by 0.07 Å outwards.", "It has no moment in this cell, where both spins share an odd number of electrons equally, though a lone vacancy would have at least one unpaired. The crystal's gap in r²SCAN+rVV10 is 1.31 eV, and the vacancy leaves 3.0 electrons in the conduction band or near it. Electrons or holes crowd the band of so small a cell, and an estimate of that, 0.04 eV, has been taken off the energy. Even so, the vacancy's energy can lie 0.5 eV from a lone one's.", "A learned potential (PET-OMat) gave DFT its first guesses, and found no other low minimum by pushing the atoms around this vacancy. Also relaxed: As2, 0.03 eV higher (its largest move is As's 0.06 Å and its highest filled level lies about 1.4 eV above the valence band)."]}, "run_times": {"this_property": ["The learned potential PET-OMat, relaxations of a supercell with a vacancy (63 atoms, 2 defect positions): 37 s on 16 vCPUs (AMD EPYC).", "r²SCAN+rVV10 relaxation in a fixed cell, 3 runs (4 k-points, 4 steps): from 12 s (64 atoms) to 40 s (63 atoms) on 16 vCPUs, summing to 68 s.", "r²SCAN+rVV10 single point, 8 runs (63 atoms): from 14 s (4 k-points) to 57 s (4 k-points, spin-polarised) on 16 vCPUs, summing to 4.0 min.", "r²SCAN+rVV10 single point, 2 runs (16 atoms): 12 s (16 k-points) and 18 s (32 k-points) on 4 vCPUs (Intel Xeon).", "Together these used 95 vCPU-minutes.", "Its runs, timed or not, include those on the perfect crystal, but not any shared ones behind its element's energy."]}}